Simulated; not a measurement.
{"formula": "Cu2HfTeS2", "space_group": "C2/m", "property": "Bader charges", "method": {"name": "r²SCAN, with Bader's analysis of the density", "program": "our DFT code", "known_error": "In our tests on over 100 crystals, our DFT code's and VASP's mean charges of an element differed by 0.01 e in the median, and by about 0.3 e at most, in perchlorates, where our DFT code's match a calculation with all the electrons."}, "notes": ["Sites are numbered by element in the order of the structure's list, and are given only where an element's atoms differ by 0.05 e or more.", "A Bader charge is not an oxidation state: in a salt it's usually smaller, and in an alloy it also counts how the atoms share the space.", "Our own script averages the atoms' charges, and gives any maximum of the density on a bond between two like atoms of a non-metal or metalloid to those atoms.", "The values leave out spin–orbit coupling.", "The remaining notes are on the crystal's structure and ground state.", "r²SCAN puts Cu's and Ag's filled d levels too high, so such a compound's gap is typically 0.6 to 1.1 eV too narrow, and can close."], "values": {"mean_charges_e": {"Cu": 0.36, "Hf": 2.0, "Te": -0.76, "S": -0.98}, "charges_of_unlike_sites_e": {"Cu1": 0.47, "Cu2": 0.25, "S1": -1.06, "S2": -0.9}, "mean_basin_volumes_Å3": {"Cu": 13.9, "Hf": 13.4, "Te": 33.0, "S": 28.9}}, "structure": {"cell": {"a": 19.362, "b": 3.878, "c": 7.301, "beta": 101.92}, "sites": [["Cu", "4i", 0.0454, 0, 0.1631], ["Cu", "4i", 0.2908, 0, 0.5762], ["Hf", "4i", 0.3617, 0, 0.9585], ["Te", "4i", 0.2529, 0, 0.2188], ["S", "4i", 0.0773, 0, 0.8623], ["S", "4i", 0.4115, 0, 0.6828]], "relaxed_in": "r²SCAN", "starting_structure": "a calculated one from the Open Quantum Materials Database"}, "ground_state": {"method": "r²SCAN", "program": "our DFT code", "energy_above_hull_meV_per_atom": 80, "magnetic_order": "none"}, "run_times": {"this_property": ["Our DFT code, r²SCAN single point with Bader charges (12 atoms, 150 k-points): 74 s on 4 vCPUs (Intel Xeon)."]}}